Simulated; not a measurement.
{"formula": "La2Ir5Zn5", "space_group": "Pmmm", "property": "relaxed structure and formation energy", "method": {"name": "r²SCAN", "program": "dft", "known_error": "On alloys and other crystals with few anions or none in our tests, it missed measured formation enthalpies by 0.05 eV per atom and volumes by 1.5% on average. Its competing phases and elements may have used any of our builds. Put on one zero, their energies agreed within 0.13 meV per atom in nine of ten, but about one magnetic run in fifty ended in another state."}, "notes": ["A learned potential took the relaxation's first steps, and DFT finished it. No distortion of lower symmetry was looked for, except any that an order of spins or orbitals brings, so the crystal may be unstable against one.", "The values with spin–orbit coupling rest on a further run, with no atom moved. All the others leave it out.", "The hull is built from a list of measured and predicted phases of these elements, in the same method. Most of those were relaxed by a learned potential and then loosely by DFT, which in a few left the potential's cell as it was.", "In our tests the cohesive energies of 22 transition metals missed by 0.4 eV per atom on average, and a compound carries its elements' errors in proportion.", "The states at the Fermi level are averaged over about 0.1 eV.", "A label such as La1 counts that element's sites, in the structure's order.", "The formation energy is relative to double hcp La, fcc Ir and hcp Zn.", "Our list of phases has no other structure of this formula, so none was compared."], "values": {"formation_energy_eV_per_atom": -0.536, "energy_above_hull_meV_per_atom": 26, "cohesive_energy_eV_per_atom": 4.77, "band_gap_eV": 0.0, "states_at_fermi_level_per_eV_per_atom": 0.57, "unenhanced_sommerfeld_coefficient_mJ_per_K2_per_mol_of_atoms": 1.35, "density_g_per_cm3": 12.51, "volume_Å3_per_atom": 17.32, "magnetic_order": "none", "formation_energy_with_spin_orbit_eV_per_atom": -0.532, "band_gap_with_spin_orbit_eV": 0.0, "states_at_fermi_level_with_spin_orbit_per_eV_per_atom": 0.63, "dimensions_of_bonding": 3, "is_polar": false, "nearest_neighbours_Å": {"Zn–Zn": 2.54, "Ir–Zn": 2.55, "La–Zn": 3.05}, "neighbours": {"La1": "10 Zn (2 at 3.05, 4 at 3.20 and 4 at 3.45 Å), 8 Ir at 3.38 Å and 2 La at 4.04 Å", "La2": "6 Zn (2 at 3.06 and 4 at 3.20 Å), 12 Ir (8 at 3.35 and 4 at 3.45 Å) and 2 La at 4.04 Å", "Ir1": "4 Zn at 2.55 Å, 4 Ir at 2.71 Å and 4 La at 3.45 Å [icosahedron]", "Ir2": "5 Zn (2 at 2.55, 2 at 2.58 and 1 at 2.68 Å), 3 Ir (1 at 2.71, 1 at 2.74 and 1 at 2.85 Å) and 4 La (2 at 3.35 and 2 at 3.38 Å) [icosahedron]", "Zn1": "4 Zn at 2.54 Å, 4 Ir at 2.68 Å and 4 La at 3.45 Å [icosahedron]", "Zn2": "6 Ir (2 at 2.55 and 4 at 2.58 Å), 3 La (1 at 3.05 and 2 at 3.20 Å) and 3 Zn (1 at 3.11 and 2 at 3.17 Å)", "Zn3": "5 Zn (2 at 2.54, 1 at 3.09 and 2 at 3.17 Å), 4 Ir at 2.55 Å and 3 La (1 at 3.06 and 2 at 3.20 Å)"}, "lowest_mixture_of_other_formulas": [{"formula": "LaIr2Zn3", "space_group": "P6/mmm", "share_of_atoms": 0.473, "formation_energy_eV_per_atom": -0.569, "structure_is_from": "Alexandria"}, {"formula": "La3Ir7Zn2", "space_group": "R-3m", "share_of_atoms": 0.351, "formation_energy_eV_per_atom": -0.682, "structure_is_from": "Alexandria"}, {"formula": "Ir4Zn9", "space_group": "I4/mmm", "share_of_atoms": 0.176, "formation_energy_eV_per_atom": -0.305, "structure_is_from": "our own calculations"}], "energy_above_that_mixture_meV_per_atom": 26}, "structure": {"cell": {"a": 4.036, "b": 5.591, "c": 9.209}, "sites": [["La", "1a", 0, 0, 0], ["La", "1g", 0, 0.5, 0.5], ["Ir", "1d", 0.5, 0, 0.5], ["Ir", "4v", 0.5, 0.255, 0.2498], ["Zn", "1f", 0.5, 0.5, 0], ["Zn", "2q", 0, 0, 0.3312], ["Zn", "2r", 0, 0.5, 0.168]], "relaxed_in": "r²SCAN", "before_relaxation": {"source": "a calculated one from the Alexandria database", "space_group": "Pmmm", "cell": {"a": 4.095, "b": 5.616, "c": 9.27}, "sites": [["La", "1a", 0, 0, 0], ["La", "1g", 0, 0.5, 0.5], ["Ir", "1d", 0.5, 0, 0.5], ["Ir", "4v", 0.5, 0.2551, 0.2501], ["Zn", "1f", 0.5, 0.5, 0], ["Zn", "2q", 0, 0, 0.3313], ["Zn", "2r", 0, 0.5, 0.1688]]}}, "notes_on_the_results": {"notes": ["The relaxed crystal is itself among the listed phases, one from Alexandria.", "No lower state came from starting with parallel or opposed spins."]}, "run_times": {"relaxation_and_ground_state": ["The learned potential PET-MAD, first guess at the structure, which DFT may not use (12 atoms): 12 s on 4 vCPUs (AMD EPYC).", "r²SCAN single point, 10 runs (12 atoms): from 12 s (150 k-points, light settings) to 29 s (150 k-points, spin-polarised, light settings) on 4 vCPUs (AMD EPYC), summing to 3.2 min.", "r²SCAN single point, 5 runs: from 12 s (12 atoms, 150 k-points, spin-polarised, light settings) to 17 s (24 atoms, 80 k-points, spin-polarised, light settings) on 16 vCPUs (AMD EPYC), summing to 69 s.", "r²SCAN relaxation, 2 runs (12 atoms): 12 s (180 k-points, 5 steps) and 18 s (432 k-points, 4 steps) on 16 vCPUs (AMD EPYC).", "r²SCAN single point with band energies (12 atoms, 210 k-points, bands at 197 k-points): 12 s on 16 vCPUs (AMD EPYC).", "r²SCAN single point with density of states (12 atoms, 108 k-points, 864-point k-mesh for the density of states): 11 s on 16 vCPUs (AMD EPYC).", "r²SCAN+SOC single point with density of states (12 atoms, 108 k-points, 864-point k-mesh for the density of states): 42 s on 16 vCPUs (AMD EPYC).", "Together these used 57 vCPU-minutes."]}}